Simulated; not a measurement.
{"formula": "GeTe3", "space_group": "Pmm2", "property": "orbital make-up of the electronic states", "method": {"name": "r²SCAN+rVV10, with Löwdin's projections of the states", "program": "our DFT code", "known_error": "In our tests on 61 crystals, our DFT code and VASP agreed within 0.05 eV on a centre and 1 point on a share nine times in ten, but another choice of orbitals often changes a share by 10 to 60% of itself, and typically moves a centre by 0.1 eV, or by 0.3 for an early metal's d and 0.7 for a metal's p."}, "notes": ["Our DFT code projects the states on free atoms' orbitals, made orthogonal by Löwdin's method, and our own script averages over energy, so counts and shares are approximate.", "A shell's centre is the mean energy of the middle 80% of its filled states, over all its element's atoms, and its marks are the means around their 10% and 90% points. Its count includes its share of the bonds, so a formally empty shell has one too.", "Energies are from the Fermi level, and states are counted down to −17 eV. A shell may have gaps between its marks, so its centre is a mean and needn't be a level. Weight in a distant band can pull a mark far out, and the centre too.", "Densities of states are of both spins, and are converged to about 5%, except beside narrow peaks and in dips. Those at the Fermi level are averaged over about 0.1 eV, so beside a steep edge they take in its tail.", "The rest of the states lies in shells that aren't named, such as most elements' outer s, or in no orbital, as between the atoms.", "These states are calculated without spin–orbit coupling, which would split Te 5p."], "values": {"filled_shells": {"Ge 4s": {"electrons_per_atom": 1.9, "centre_eV": -7.7, "lower_mark_eV": -11.0, "upper_mark_eV": -1.9}, "Ge 4p": {"electrons_per_atom": 2.2, "centre_eV": -3.58, "lower_mark_eV": null, "upper_mark_eV": -1.1}, "Te 5s": {"electrons_per_atom": 1.9, "centre_eV": -11.64, "lower_mark_eV": -13.5, "upper_mark_eV": -6.5}, "Te 5p": {"electrons_per_atom": 4.0, "centre_eV": -3.42, "lower_mark_eV": -7.1, "upper_mark_eV": -0.9}}, "states_at_the_fermi_level_per_eV_per_atom": 0.35, "mean_states_per_eV_per_atom_in_ranges_from_the_fermi_level": {"−1.5 to 0 eV": 0.45, "−0.3 to 0 eV": 0.37, "0 to 0.3 eV": 0.32, "0 to 1.5 eV": 0.46}, "shares_at_the_fermi_level_percent": {"Te 5p": 79, "Ge 4p": 11, "Te 5s": 6, "Ge 4s": 2, "the rest": 3}, "states_at_the_fermi_level_per_eV_per_atom_of_its_element": {"Ge 4s": 0.029, "Ge 4p": 0.15, "Te 5s": 0.026, "Te 5p": 0.37}}, "structure": {"cell": {"a": 4.214, "b": 6.203, "c": 4.598}, "sites": [["Ge", "1a", 0, 0, 0], ["Te", "1b", 0, 0.5, 0.0399], ["Te", "1c", 0.5, 0, 0.5905], ["Te", "1d", 0.5, 0.5, 0.5475]], "relaxed_in": "r²SCAN+rVV10", "starting_structure": "a calculated one from the Alexandria database"}, "ground_state": {"method": "r²SCAN+rVV10", "program": "our DFT code", "energy_above_hull_meV_per_atom": 93, "magnetic_order": "none"}, "repeats": [{"of": "the analysis of the shells", "report": ["Where the record gives no value, any figure that this repeat has for it isn't a value either.", "Our own script projected VASP's r²SCAN+rVV10 states of our DFT code's structure on free atoms' orbitals, made orthogonal by Löwdin's method, so counts and shares are approximate.", "Filled states per atom, of the shells that this analysis covers, with their centre, and in brackets their mean energies around the 10% and the 90% mark: Ge 4s, 1.9 electrons at −7.68 eV (−11.04 to −1.91); Ge 4p, 2.2 electrons at −3.55 eV (−9.81 to −1.14); Te 5s, 1.9 electrons at −11.65 eV (−13.47 to −6.61); Te 5p, 4.0 electrons at −3.42 eV (−7.08 to −0.93).", "Energies are from the Fermi level, and states are counted down to −17 eV. A shell may have gaps between its marks, and a little weight in a distant band can pull either one far out."]}, {"of": "the analysis of the Fermi level", "report": ["Where the record gives no value, any figure that this repeat has for it isn't a value either.", "Our own script projected VASP's r²SCAN+rVV10 states of our DFT code's structure on free atoms' orbitals, made orthogonal by Löwdin's method, so counts and shares are approximate.", "States at the Fermi level, per eV and per atom of each element: Ge 4s 0.029, Ge 4p 0.147, Te 5s 0.026 and Te 5p 0.359. So the states there are 2% Ge 4s, 11% Ge 4p, 6% Te 5s, 79% Te 5p and 3% in other orbitals.", "All the states, of both spins, per eV and atom: 0.342 at the Fermi level. Below it they average 0.367 over 0.3 eV and 0.450 over 1.5 eV, and above it 0.323 and 0.460.", "Within 1.5 eV of the Fermi level, and averaged over about 0.1 eV, that density is highest (0.73) at the upper end of that range. It is lowest (0.30) at +0.35 eV."]}], "notes_on_the_results": {"notes": ["Part of Ge 4p lies far down, among the s bands, which pull its lower mark down to −9.9 eV, so that isn't given as a value.", "Within 1.5 eV of the Fermi level the density of states, per eV and atom and averaged over about 0.1 eV, is highest (0.73) at the upper end of that range. Within 1.5 eV of the Fermi level it is lowest (0.30) at +0.35 eV."]}, "run_times": {"this_property": ["Our DFT code, r²SCAN+rVV10 single point with density of states (4 atoms, 432 k-points, 2,464-point k-mesh for the density of states): 18 s on 16 vCPUs (AMD EPYC)."]}}